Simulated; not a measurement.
{"formula": "CaGeSeO6", "space_group": "P312", "property": "band gap under pressure", "method": {"name": "r²SCAN, from cells of slightly less and more volume with the shape and atoms relaxed, at 0 K", "program": "dft", "known_error": "In our tests of r²SCAN on nine mostly stiff crystals without moments, the gap's dE/d ln V was on average 1.0 eV from the measured one and its dE/dP 7 meV per GPa, though a soft crystal's error per GPa can be many times that."}, "notes": ["The remaining notes are on the crystal's structure and ground state.", "The gap in r²SCAN is typically 20 to 30% too narrow, by our tests."], "structure": {"cell": {"a": 4.871, "c": 5.08}, "sites": [["Ca", "1a", 0, 0, 0], ["Ge", "1d", "1/3", "2/3", 0.5], ["Se", "1f", "2/3", "1/3", 0.5], ["O", "6l", 0.3824, 0.0131, 0.7028]], "relaxed_in": "r²SCAN", "starting_structure": "a calculated one from the Open Quantum Materials Database"}, "values": {"gap_slope_with_pressure_meV_per_GPa": 44.2, "gap_slope_with_log_volume_eV": -5.21, "least_direct_gap_slope_with_log_volume_eV": -5.78, "hydrostatic_bulk_modulus_GPa": 118}, "ground_state": {"method": "r²SCAN", "program": "dft", "energy_above_hull_meV_per_atom": 84, "band_gap_eV": 3.59, "magnetic_order": "none"}, "notes_on_the_results": {"notes": ["With 2% less and more volume (steps of 0.02 in ln V), and the shape and atoms relaxed, the pressure changes by +2.47 and −2.24 GPa, which is a bulk modulus of 118 GPa. Each 1% of volume changes a by 0.19% and c by 0.62%.", "The r²SCAN gap changes by +105 meV when squeezed and by −104 meV when stretched, so dE/d ln V is −5.21 eV and dE/dP is 44.2 meV per GPa.", "The least direct gap changes by +116 meV when squeezed and by −115 meV when stretched, so its dE/d ln V is −5.78 eV and its dE/dP is 49.1 meV per GPa."]}, "run_times": {"this_property": ["r²SCAN relaxation in a fixed cell, 5 runs (9 atoms, 8×8×8 k-mesh): from 5 s (1 step) to 16 s (4 steps) on 16 vCPUs (AMD EPYC), summing to 54 s.", "r²SCAN single point with band energies, 3 runs (9 atoms, bands at 36 k-points): from 8 s (5×5×5 k-mesh) to 8 s (96 k-points) on 4 vCPUs (AMD EPYC), summing to 24 s.", "Together these used 16 vCPU-minutes."]}}